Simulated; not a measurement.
{"formula": "Rb3Ce2ZrS6", "space_group": "C2/m", "property": "Bader charges", "method": {"name": "r²SCAN+rVV10, with Bader's analysis of the density", "program": "our DFT code", "known_error": "In our tests on over 100 crystals, our DFT code's and VASP's mean charges of an element differed by 0.01 e in the median, and by about 0.3 e at most, in perchlorates, where our DFT code's match a calculation with all the electrons."}, "notes": ["A Bader charge is not an oxidation state: in a salt it's usually smaller, and in an alloy it also counts how the atoms share the space.", "Our own script averages the atoms' charges, and gives any maximum of the density on a bond between two like atoms of a non-metal or metalloid to those atoms.", "Electrons between the atoms, as in an electride, count as an atom's unless the density has a maximum there.", "The remaining notes are on the crystal's structure and ground state.", "r²SCAN leaves the 4f electron of trivalent Ce at the Fermi level, which can make an insulator a metal. A partly filled 4f shell has several states in r²SCAN, and a calculation can end in one that is up to 0.1 eV per atom above the lowest.", "r²SCAN+rVV10 can give a metal moments that are too large, or that the real one lacks, and can choose the wrong order."], "caution": "The crystal's structure or ground state is in some doubt; see the notes after the results.", "values": {"mean_charges_e": {"Rb": 0.79, "Ce": 1.83, "Zr": 2.04, "S": -1.34}, "mean_basin_volumes_Å3": {"Rb": 27.4, "Ce": 20.7, "Zr": 14.3, "S": 32.2}}, "structure": {"cell": {"a": 7.091, "b": 12.287, "c": 7.967, "beta": 107.32}, "sites": [["Rb", "2a", 0, 0, 0], ["Rb", "4g", 0, 0.3305, 0], ["Ce", "4h", 0, 0.1663, 0.5], ["Zr", "2d", 0, 0.5, 0.5], ["S", "4i", 0.2544, 0, 0.6965], ["S", "8j", 0.2208, 0.3443, 0.6953]], "relaxed_in": "r²SCAN+rVV10", "starting_structure": "a calculated one from the Alexandria database"}, "ground_state": {"method": "r²SCAN+rVV10", "program": "our DFT code", "energy_above_hull_meV_per_atom": 47, "magnetic_order": "ferromagnetic", "kind_of_order_is_decided_in_this_method": false}, "notes_on_the_results": {"notes": ["The remaining notes are on the crystal's structure and ground state.", "The magnetic order is undecided, since an order that lay near or below parallel spins in rougher runs has no final run on this structure."]}, "run_times": {"this_property": ["Our DFT code, r²SCAN+rVV10 single point with Bader charges, with its SCF unconverged (24 atoms, 144 k-points, spin-polarised): 7.5 min on 16 vCPUs (AMD EPYC).", "Our DFT code, r²SCAN+rVV10 single point with Bader charges (24 atoms, 144 k-points, spin-polarised): 18 min on 32 vCPUs (AMD EPYC).", "Together these used 12 vCPU-hours."]}}